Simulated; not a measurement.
{"formula": "Rb2NaPuBr5", "space_group": "Cmc2_1", "property": "Bader charges", "method": {"name": "r²SCAN+U (U = 1 eV on Pu), with Bader's analysis of the density", "program": "our DFT code", "known_error": "In our tests on over 100 crystals, our DFT code's and VASP's mean charges of an element differed by 0.01 e in the median, and by about 0.3 e at most, in perchlorates, where our DFT code's match a calculation with all the electrons."}, "notes": ["A Bader charge is not an oxidation state: in a salt it's usually smaller, and in an alloy it also counts how the atoms share the space.", "Our own script averages the atoms' charges, and gives any maximum of the density on a bond between two like atoms of a non-metal or metalloid to those atoms.", "The values leave out spin–orbit coupling.", "The remaining notes are on the crystal's structure and ground state.", "In our tests, r²SCAN+U put plutonium's dihalides, Pu₂Cl₅ and Pu₂Br₅ 40 to 110 meV per atom below mixtures of the metal and the trihalide. That is doubtful, since a study of the phase diagram of Pu and PuCl₃ found no lower chloride (Los Alamos report LADC-5728).", "The ground state's two gaps alone don't show whether spin–orbit coupling has inverted the bands.", "With spin–orbit coupling a gap in r²SCAN+U is usually too narrow, unless the bands are inverted, so it needn't be nearer the real one than the gap without.", "r²SCAN+U can choose the wrong magnetic order, or give one to a crystal that really has none."], "caution": "The crystal's structure or ground state is in some doubt; see the notes after the results.", "values": {"mean_charges_e": {"Rb": 0.85, "Na": 0.87, "Pu": 1.5, "Br": -0.82}, "mean_basin_volumes_Å3": {"Rb": 29.6, "Na": 10.4, "Pu": 25.9, "Br": 45.0}}, "structure": {"cell": {"a": 4.602, "b": 19.556, "c": 14.343}, "sites": [["Rb", "4a", 0, 0.1054, 0], ["Rb", "4a", 0, 0.1292, 0.3899], ["Na", "4a", 0, 0.482, 0.2211], ["Pu", "4a", 0, 0.2127, 0.6775], ["Br", "4a", 0, 0.062, 0.6302], ["Br", "4a", 0, 0.2803, 0.0356], ["Br", "4a", 0, 0.3045, 0.316], ["Br", "4a", 0, 0.3673, 0.6891], ["Br", "4a", 0, 0.4979, 0.911]], "relaxed_in": "r²SCAN+U (U = 1 eV on Pu)", "starting_structure": "a calculated one from the Alexandria database"}, "ground_state": {"method": "r²SCAN+U", "program": "our DFT code", "energy_above_hull_meV_per_atom": 8, "magnetic_order": "ferromagnetic", "kind_of_order_is_decided_in_this_method": false}, "notes_on_the_results": {"notes": ["The remaining notes are on the crystal's structure and ground state.", "The crystal's relaxation moved far from the starting structure.", "The lowest calculated mixture of competing phases rests on the fitted energy of Pu, with which that metal's compounds can be off by 1 eV for each of its atoms. Alloys and other metal-rich compounds of Pu are left out in r²SCAN+U, and one of them might lower the mixture.", "The ground state's moments on plutonium are the spins alone, without the orbital moments that spin–orbit coupling brings. The real moments on plutonium, and their order, may be quite different, or they may vanish.", "The magnetic order is undecided, since the lowest states are too close to rank with confidence.", "The gap depends on the order: in r²SCAN+U and on the same k-points, another state, with opposed spins and no net moment, has a gap that is 0.08 eV wider."]}, "run_times": {"this_property": ["Our DFT code, r²SCAN+U single point with Bader charges (18 atoms, 80 k-points, spin-polarised): 67 s on 16 vCPUs (Intel Xeon)."]}}